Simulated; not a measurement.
{"formula": "Ca2Ag6Sn", "space_group": "C2/m", "property": "plasma frequency and Fermi velocity", "method": {"name": "r²SCAN", "program": "The DFT code and BoltzTraP2 26.3.1", "known_error": "In our tests on 28 metals, its plasma frequencies missed the measured ones by 13% in the median and were mostly too high, most of all in the magnets Fe and FeSn, at 1.7 and 2.6 times the measured."}, "notes": ["BoltzTraP2 interpolated the bands from 770 irreducible k-points. The sums over the Fermi surface are at 300 K, without spin–orbit coupling. The plasma frequency is Drude's, unscreened. All electrons are taken to have one mean free path λ, which isn't calculated. Correlations that make electrons heavier are left out."], "values": {"plasma_frequency_eV": 3.92, "rms_fermi_velocity_1e5_m_per_s": 6.44, "resistivity_times_mean_free_path_1e-16_ohm_m2": 23.2, "lowest_plasma_frequency_eV": 3.29, "highest_plasma_frequency_eV": 4.9, "resistivity_times_mean_free_path_along_best_axis_1e-16_ohm_m2": 17.2, "resistivity_times_mean_free_path_along_worst_axis_1e-16_ohm_m2": 28.7}, "structure": {"cell": {"a": 10.046, "b": 5.824, "c": 6.849, "beta": 103.12}, "sites": [["Ca", "4i", 0.3508, 0, 0.1367], ["Ag", "4i", 0.1223, 0, 0.6772], ["Ag", "8j", 0.1332, 0.2632, 0.3412], ["Sn", "2a", 0, 0, 0]], "relaxed_in": "r²SCAN", "starting_structure": "a calculated one from the Alexandria database"}, "ground_state": {"method": "r²SCAN", "program": "dft", "energy_above_hull_meV_per_atom": 53, "magnetic_order": "none"}, "notes_on_the_results": {"notes": ["The plasma frequency is 4.90 eV at 5° from c, 3.35 at 5° from the normal to the bc plane and 3.29 along b, with a root mean square of 3.92. On their own k-mesh, these sums have 0.31 states per eV and atom at the Fermi level.", "The resistivity times λ is 17.2 × 10⁻¹⁶ Ω m² at 12° from c, 27.6 along b and 28.7 at 12° from the normal to the bc plane, with a harmonic mean of 23.2."]}, "run_times": {"this_property": ["r²SCAN single point with band energies, 5 runs (9 atoms, 245 k-points): from 13 s (bands at 114 k-points) to 22 s (bands at 320 k-points) on 16 vCPUs (AMD EPYC), summing to 92 s.", "BoltzTraP2, band interpolation and Boltzmann transport, 3 runs (9 atoms, 4 bands): from 5 s (114 irreducible k-points) to 8 s (770 irreducible k-points) on 4 vCPUs (AMD EPYC), summing to 19 s.", "Together these used 26 vCPU-minutes."]}}